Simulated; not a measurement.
{"formula": "Ce2N2Se", "space_group": "P6_3/mmc", "property": "relaxed structure and formation energy", "method": {"name": "r²SCAN", "program": "dft", "known_error": "On compounds other than oxides and halides in our tests, it missed measured formation enthalpies by 0.06 eV per atom and volumes by 1.6% on average. Its competing phases and elements may have used any of our builds. Put on one zero, their energies agreed within 0.13 meV per atom in nine of ten, but about one magnetic run in fifty ended in another state."}, "notes": ["A learned potential took the relaxation's first steps, and DFT finished it. No distortion of lower symmetry was looked for, except any that an order of spins or orbitals brings, so the crystal may be unstable against one.", "The hull is built from a list of measured and predicted phases of these elements, in the same method. Most of those were relaxed by a learned potential and then loosely by DFT, which in a few left the potential's cell as it was.", "The formation energy is relative to fcc Ce, N₂ molecules and trigonal Se."], "values": {"formation_energy_eV_per_atom": -1.891, "energy_above_hull_meV_per_atom": 10, "cohesive_energy_eV_per_atom": 5.9, "band_gap_eV": 1.09, "gap_is_direct": false, "least_direct_gap_eV": 1.14, "density_g_per_cm3": 6.85, "volume_Å3_per_atom": 18.77, "magnetic_order": "none", "dimensions_of_bonding": 3, "is_polar": false, "nearest_neighbours_Å": {"Ce–N": 2.3, "Ce–Se": 3.09}, "neighbours": {"Ce": "4 N (1 at 2.30 and 3 at 2.33 Å) and 3 Se at 3.09 Å", "N": "4 Ce (1 at 2.30 and 3 at 2.33 Å)", "Se": "6 Ce at 3.09 Å"}, "shortest_distances_of_other_pairs_Å": {"Ce–Ce": 3.63}, "lowest_mixture_of_other_formulas": [{"formula": "Ce3N2Se2", "space_group": "C2/m", "share_of_atoms": 0.7, "formation_energy_eV_per_atom": -2.025, "structure_is_by_analogy": true}, {"formula": "Ce3N4", "space_group": "R-3m", "share_of_atoms": 0.233, "formation_energy_eV_per_atom": -1.582, "structure_is_by_analogy": true}, {"formula": "N2", "space_group": "Pa-3", "share_of_atoms": 0.067, "formation_energy_eV_per_atom": -0.016, "structure_is_from": "the Materials Project"}], "energy_above_that_mixture_meV_per_atom": -103}, "structure": {"cell": {"a": 3.921, "c": 14.096}, "sites": [["Ce", "4f", "1/3", "2/3", 0.1006], ["N", "4f", "1/3", "2/3", 0.5622], ["Se", "2b", 0, 0, 0.25]], "relaxed_in": "r²SCAN", "before_relaxation": {"source": "a calculated one from the Alexandria database", "space_group": "P6_3/mmc", "cell": {"a": 3.929, "c": 14.14}, "sites": [["Ce", "4f", "1/3", "2/3", 0.1009], ["N", "4f", "1/3", "2/3", 0.5625], ["Se", "2b", 0, 0, 0.25]]}}, "notes_on_the_results": {"notes": ["Through its 4 N and 3 Se, Ce shares a face with 1 Ce, edges with 9 Ce, and corners with 6 Ce.", "The crystal lies 10 meV per atom above another structure of this formula, one from the Materials Project in space group P-3m1. That structure has a formation energy of −1.901 eV per atom and 18.7 Å³ per atom, and is listed with 5 atoms in its primitive cell. On its own mesh of k-points, that structure's gap is 1.1 eV in r²SCAN. The Materials Project or the COD lists a sample in that space group.", "No moments survive from a start with parallel spins.", "The band gap is indirect, from K to Γ. The least direct gap lies at Γ.", "At its size, the gap in r²SCAN is typically 20 to 40% too narrow, by our tests, and can be under half the real one."]}, "run_times": {"relaxation_and_ground_state": ["The learned potential PET-MAD, first guess at the structure, which DFT may not use (10 atoms): 10 s on 4 vCPUs (Intel Xeon).", "r²SCAN single point, 2 runs (10 atoms): 17 s (300 k-points) and 18 s (72 k-points, spin-polarised) on 4 vCPUs (Intel Xeon).", "r²SCAN relaxation (10 atoms, 72 k-points, 6 steps): 39 s on 4 vCPUs (Intel Xeon).", "r²SCAN single point with band energies, 2 runs (10 atoms, 72 k-points): 16 s (bands at 12 k-points) and 30 s (bands at 56 k-points) on 4 vCPUs (Intel Xeon).", "Together these used 8.7 vCPU-minutes."]}}